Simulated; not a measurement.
{"formula": "La2ZrRh4Sb3", "space_group": "P-4m2", "property": "magnetic moments under pressure", "method": {"name": "r²SCAN, from cells of slightly less and more volume with the shape and atoms relaxed, at 0 K", "program": "dft", "known_error": "In our tests of r²SCAN on three strongly magnetic metals, the net moment's fall with pressure was within 12% of the measured one in two of them, but three times too small in YFe₂, and in 29 crystals whose d ln m/d ln V was 1 or more, another meta-GGA found no magnetic order in half, and typically differed by a factor of two in the rest."}, "notes": ["The values leave out spin–orbit coupling."], "caution": "The crystal's structure or ground state is in some doubt; see the notes after the results.", "values": {"log_moment_slope_with_log_volume": null, "hydrostatic_bulk_modulus_GPa": null}, "structure": {"cell": {"a": 4.418, "c": 11.117}, "sites": [["La", "2g", 0, 0.5, 0.2613], ["Zr", "1a", 0, 0, 0], ["Rh", "1c", 0.5, 0.5, 0.5], ["Rh", "1d", 0, 0, 0.5], ["Rh", "2g", 0, 0.5, 0.8648], ["Sb", "1b", 0.5, 0.5, 0], ["Sb", "2g", 0, 0.5, 0.6313]], "relaxed_in": "r²SCAN", "starting_structure": "a calculated one from the Alexandria database"}, "ground_state": {"method": "r²SCAN", "program": "dft", "energy_above_hull_meV_per_atom": 81, "magnetic_order": "antiferromagnetic", "kind_of_order_is_decided_in_this_method": false}, "notes_on_the_results": {"notes": ["Under pressure the cell's shape doesn't follow smoothly, so the numbers that follow may be far off, and don't count as results. With 2% less and more volume (steps of 0.02 in ln V), and the shape and atoms relaxed, in the same magnetic order, the pressure changes by +2.27 and −2.38 GPa, which is a bulk modulus of 116 GPa. Each 1% of volume changes a by 0.60% and c by −0.21%. The moments are lost when squeezed, so no slope is given. From the squeezed cell to the stretched one, the integral of the spin density's size is 0.000, 0.108 and 0.132 μB per atom.", "The remaining notes are on the crystal's structure and ground state.", "The magnetic order is undecided, since the lowest states are too close to rank with confidence. DFT often gives a metal weak moments that the real one lacks, so this one's may not be real."]}, "run_times": {"this_property": ["r²SCAN relaxation in a fixed cell, 9 runs (20 atoms, 256 k-points, spin-polarised): from 2.3 min (3 steps) to 10 min (4 steps) on 16 vCPUs, summing to 36 min."]}}